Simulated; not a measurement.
{"material": "amorphous Al₀.₉P₀.₁O₁.₆ on 4H-SiC", "family": "amorphous insulators on GaN and silicon carbide", "design": {"channel": "4H-SiC", "host": "Al", "guest": "P", "share": 0.1, "nitrogen": 0}, "what": "one periodic stack of amorphous Al₀.₉P₀.₁O₁.₆ and 4H-SiC(0001), with two interfaces", "formula": "Al40C120H24O82P4Si120", "method": "Quenched from the melt with the learned potential PET-MAD, and partly relaxed in r²SCAN with the channel's inner planes held. The barriers use this stack's line-up, HSE06 edges for the channel, and dielectric-dependent PBE0 edges for the vibrating glass. The channel is two mirrored halves, whose backs are capped with hydrogen and face each other across a gap.", "check_against_measurements": {"summary": "Barriers for holes were compared with 18 photoemission values from three groups, mostly of simple oxides on GaN. A change of insulator within one group's values was 0.63 eV off, against 1.03 eV for predicting no change, but among the metal oxides alone it was hardly better than predicting no change. Barriers for electrons failed the same check (1.6 eV off, no better than no change), and oxynitrides, the interface's own dipole and the other properties are unchecked.", "properties": {"barrier for holes": {"bar": "missed, with an error in a change of 0.63 eV, where 0.5 was allowed and predicting no change gives 1.03", "least_change_taken_as_resolved": "0.65 eV"}}, "failed": {"barrier for electrons": "an error in a change of 1.63 eV, against a bar of 0.50 and 1.60 for predicting no change"}}, "known_limit": "Against 12 measured cases on GaN and SiC, ten of this method's conduction edges were within about 0.8 eV, as often high as low. MgO's was about 3 eV too low, and that of an oxide of Al and Ti 1.5 eV too high. So a change in the barrier for electrons between insulators was no better than predicting none.", "caveats": ["By our own rule, a cell is partly crystallised if its cations' strongest Bragg peak is over half a perfect crystal's. Glassy ones have 0.15 to 0.4 of it, and some lie between.", "The hybrid's gaps of these glasses can miss those of real films by about 2 eV either way. Silica's is 9.9 eV against a measured 8.9 (Afanas'ev and Stesmans, 2000), and MgO's barriers on GaN are 2.3 eV for holes and 0.1 for electrons, against a measured 1.2 and 2.8 (Supardan and colleagues, 2019)."], "against_photoemission": "This very pair wasn't compared. In the check's Al₂O₃ on 4H-SiC, the insulator's conduction edge over the channel's valence edge is 0.82 eV below one group's measured value, and the barrier for holes is 0.71 eV above one group's measured value. This design may miss by another amount.", "quench_ps": 13.8, "partly_crystallised": false, "strongest_bragg_peak_of_the_cations": 0.199, "barriers_ev": {"electrons": 1.373, "holes": 3.072}, "r2scan_gap_at_one_k_point_ev": 2.988, "largest_force_left_ev_angstrom": 0.12, "structure_from_learned_potential": {"lattice_angstrom": [[9.228, 5.328, 0.0], [-9.228, 5.328, 0.0], [0.0, 0.0, 45.208]], "sites_fractional": [["Si", 0.0011, 0.5035, 0.6042], ["Si", 0.1679, 0.8371, 0.605], ["Si", 0.0043, 0.0055, 0.6069], ["Si", 0.1701, 0.3414, 0.6057], ["Si", 0.3333, 0.6721, 0.6062], ["Si", 0.3343, 0.1742, 0.605], ["Si", 0.5075, 0.5071, 0.6053], ["Si", 0.669, 0.8387, 0.6082], ["Si", 0.4979, 0.0052, 0.6072], ["Si", 0.67, 0.3431, 0.6064], ["Si", 0.8405, 0.6765, 0.6052], ["Si", 0.8303, 0.1736, 0.6084], ["C", 0.168, 0.6707, 0.5913], ["C", 0.3334, 0.0049, 0.5923], ["C", 0.1669, 0.1735, 0.5921], ["C", 0.3379, 0.5066, 0.5925], ["C", 0.5017, 0.8388, 0.5936], ["C", 0.5041, 0.3395, 0.5915], ["C", 0.6716, 0.6741, 0.5926], ["C", 0.8347, 0.0062, 0.5944], ["C", 0.6646, 0.1721, 0.5932], ["C", 0.8357, 0.5066, 0.5918], ["C", 0.0036, 0.8396, 0.5914], ["C", 0.001, 0.3355, 0.5924], ["Si", 0.1669, 0.6673, 0.55], ["Si", 0.3335, 0.0008, 0.5505], ["Si", 0.1661, 0.1678, 0.5504], ["Si", 0.334, 0.501, 0.5505], ["Si", 0.5005, 0.8344, 0.5511], ["Si", 0.501, 0.3341, 0.5502], ["Si", 0.6675, 0.6681, 0.5506], ["Si", 0.8334, 0.0013, 0.5516], ["Si", 0.6659, 0.1674, 0.551], ["Si", 0.8334, 0.501, 0.5501], ["Si", 0.0005, 0.8342, 0.5501], ["Si", 0.0, 0.3327, 0.5505], ["C", 0.1667, 0.5, 0.5367], ["C", 0.3333, 0.8333, 0.5367], ["C", 0.1667, 1.0, 0.5367], ["C", 0.3333, 0.3333, 0.5367], ["C", 0.5, 0.6667, 0.5367], ["C", 0.5, 0.1667, 0.5367], ["C", 0.6667, 0.5, 0.5367], ["C", 0.8333, 0.8333, 0.5367], ["C", 0.6667, 1.0, 0.5367], ["C", 0.8333, 0.3333, 0.5367], ["C", 0.0, 0.6667, 0.5367], ["C", 0.0, 0.1667, 0.5367], ["Si", 0.1667, 0.5, 0.4948], ["Si", 0.3333, 0.8333, 0.4948], ["Si", 0.1667, 1.0, 0.4948], ["Si", 0.3333, 0.3333, 0.4948], ["Si", 0.5, 0.6667, 0.4948], ["Si", 0.5, 0.1667, 0.4948], ["Si", 0.6667, 0.5, 0.4948], ["Si", 0.8333, 0.8333, 0.4948], ["Si", 0.6667, 1.0, 0.4948], ["Si", 0.8333, 0.3333, 0.4948], ["Si", 0.0, 0.6667, 0.4948], ["Si", 0.0, 0.1667, 0.4948], ["C", 0.1667, 0.6667, 0.4808], ["C", 0.3333, 0.0, 0.4808], ["C", 0.1667, 0.1667, 0.4808], ["C", 0.3333, 0.5, 0.4808], ["C", 0.5, 0.8333, 0.4808], ["C", 0.5, 0.3333, 0.4808], ["C", 0.6667, 0.6667, 0.4808], ["C", 0.8333, 0.0, 0.4808], ["C", 0.6667, 0.1667, 0.4808], ["C", 0.8333, 0.5, 0.4808], ["C", 0.0, 0.8333, 0.4808], ["C", 0.0, 0.3333, 0.4808], ["Si", 0.1667, 0.6667, 0.4391], ["Si", 0.3333, 0.0, 0.4391], ["Si", 0.1667, 0.1667, 0.4391], ["Si", 0.3333, 0.5, 0.4391], ["Si", 0.5, 0.8333, 0.4391], ["Si", 0.5, 0.3333, 0.4391], ["Si", 0.6667, 0.6667, 0.4391], ["Si", 0.8333, 0.0, 0.4391], ["Si", 0.6667, 0.1667, 0.4391], ["Si", 0.8333, 0.5, 0.4391], ["Si", 0.0, 0.8333, 0.4391], ["Si", 0.0, 0.3333, 0.4391], ["C", 1.0, 0.5, 0.4253], ["C", 0.1667, 0.8333, 0.4253], ["C", 0.0, 0.0, 0.4253], ["C", 0.1667, 0.3333, 0.4253], ["C", 0.3333, 0.6667, 0.4253], ["C", 0.3333, 0.1667, 0.4253], ["C", 0.5, 0.5, 0.4253], ["C", 0.6667, 0.8333, 0.4253], ["C", 0.5, 1.0, 0.4253], ["C", 0.6667, 0.3333, 0.4253], ["C", 0.8333, 0.6667, 0.4253], ["C", 0.8333, 0.1667, 0.4253], ["Si", 1.0, 0.5, 0.3834], ["Si", 0.1667, 0.8333, 0.3834], ["Si", 0.0, 0.0, 0.3834], ["Si", 0.1667, 0.3333, 0.3834], ["Si", 0.3333, 0.6667, 0.3834], ["Si", 0.3333, 0.1667, 0.3834], ["Si", 0.5, 0.5, 0.3834], ["Si", 0.6667, 0.8333, 0.3834], ["Si", 0.5, 1.0, 0.3834], ["Si", 0.6667, 0.3333, 0.3834], ["Si", 0.8333, 0.6667, 0.3834], ["Si", 0.8333, 0.1667, 0.3834], ["C", 0.1667, 0.6667, 0.3695], ["C", 0.3333, 0.0, 0.3695], ["C", 0.1667, 0.1667, 0.3695], ["C", 0.3333, 0.5, 0.3695], ["C", 0.5, 0.8333, 0.3695], ["C", 0.5, 0.3333, 0.3695], ["C", 0.6667, 0.6667, 0.3695], ["C", 0.8333, 0.0, 0.3695], ["C", 0.6667, 0.1667, 0.3695], ["C", 0.8333, 0.5, 0.3695], ["C", 0.0, 0.8333, 0.3695], ["C", 0.0, 0.3333, 0.3695], ["H", 0.1667, 0.6667, 0.3458], ["H", 0.3333, 0.0, 0.3458], ["H", 0.1667, 0.1667, 0.3458], ["H", 0.3333, 0.5, 0.3458], ["H", 0.5, 0.8333, 0.3458], ["H", 0.5, 0.3333, 0.3458], ["H", 0.6667, 0.6667, 0.3458], ["H", 0.8333, 0.0, 0.3458], ["H", 0.6667, 0.1667, 0.3458], ["H", 0.8333, 0.5, 0.3458], ["H", 0.0, 0.8333, 0.3458], ["H", 0.0, 0.3333, 0.3458], ["Si", 0.0044, 0.4992, 0.9985], ["Si", 0.1655, 0.8324, 0.0003], ["Si", 0.9953, 0.992, 0.0018], ["Si", 0.1659, 0.3344, 0.9987], ["Si", 0.3313, 0.6657, 0.0004], ["Si", 0.3309, 0.168, 0.9995], ["Si", 0.4968, 0.4988, 0.0008], ["Si", 0.6641, 0.8299, 0.002], ["Si", 0.4966, 0.9965, 0.999], ["Si", 0.6624, 0.3293, 0.9981], ["Si", 0.8301, 0.6626, 0.0006], ["Si", 0.8316, 0.1634, 0.9997], ["C", 0.1669, 0.6672, 0.0141], ["C", 0.3323, 0.001, 0.0133], ["C", 0.1628, 0.1648, 0.0126], ["C", 0.3303, 0.4986, 0.0143], ["C", 0.498, 0.8317, 0.0139], ["C", 0.4985, 0.3325, 0.0138], ["C", 0.6649, 0.6639, 0.0145], ["C", 0.8312, 0.9968, 0.0148], ["C", 0.6642, 0.1642, 0.0128], ["C", 0.8323, 0.4958, 0.012], ["C", 0.9974, 0.8284, 0.0148], ["C", 0.9989, 0.3306, 0.0132], ["Si", 0.1667, 0.6667, 0.0556], ["Si", 0.3335, 0.0005, 0.0554], ["Si", 0.1662, 0.1669, 0.0553], ["Si", 0.3323, 0.4996, 0.0558], ["Si", 0.4994, 0.8332, 0.0558], ["Si", 0.4999, 0.3331, 0.0555], ["Si", 0.6664, 0.6661, 0.0561], ["Si", 0.833, 0.9997, 0.0562], ["Si", 0.6661, 0.1665, 0.0551], ["Si", 0.8331, 0.4988, 0.0549], ["Si", 0.9995, 0.8322, 0.0562], ["Si", 0.0, 0.333, 0.0552], ["C", 0.1667, 0.5, 0.0695], ["C", 0.3333, 0.8333, 0.0695], ["C", 0.1667, 1.0, 0.0695], ["C", 0.3333, 0.3333, 0.0695], ["C", 0.5, 0.6667, 0.0695], ["C", 0.5, 0.1667, 0.0695], ["C", 0.6667, 0.5, 0.0695], ["C", 0.8333, 0.8333, 0.0695], ["C", 0.6667, 1.0, 0.0695], ["C", 0.8333, 0.3333, 0.0695], ["C", 0.0, 0.6667, 0.0695], ["C", 0.0, 0.1667, 0.0695], ["Si", 0.1667, 0.5, 0.1114], ["Si", 0.3333, 0.8333, 0.1114], ["Si", 0.1667, 1.0, 0.1114], ["Si", 0.3333, 0.3333, 0.1114], ["Si", 0.5, 0.6667, 0.1114], ["Si", 0.5, 0.1667, 0.1114], ["Si", 0.6667, 0.5, 0.1114], ["Si", 0.8333, 0.8333, 0.1114], ["Si", 0.6667, 1.0, 0.1114], ["Si", 0.8333, 0.3333, 0.1114], ["Si", 0.0, 0.6667, 0.1114], ["Si", 0.0, 0.1667, 0.1114], ["C", 0.1667, 0.6667, 0.1253], ["C", 0.3333, 0.0, 0.1253], ["C", 0.1667, 0.1667, 0.1253], ["C", 0.3333, 0.5, 0.1253], ["C", 0.5, 0.8333, 0.1253], ["C", 0.5, 0.3333, 0.1253], ["C", 0.6667, 0.6667, 0.1253], ["C", 0.8333, 0.0, 0.1253], ["C", 0.6667, 0.1667, 0.1253], ["C", 0.8333, 0.5, 0.1253], ["C", 0.0, 0.8333, 0.1253], ["C", 0.0, 0.3333, 0.1253], ["Si", 0.1667, 0.6667, 0.1671], ["Si", 0.3333, 0.0, 0.1671], ["Si", 0.1667, 0.1667, 0.1671], ["Si", 0.3333, 0.5, 0.1671], ["Si", 0.5, 0.8333, 0.1671], ["Si", 0.5, 0.3333, 0.1671], ["Si", 0.6667, 0.6667, 0.1671], ["Si", 0.8333, 0.0, 0.1671], ["Si", 0.6667, 0.1667, 0.1671], ["Si", 0.8333, 0.5, 0.1671], ["Si", 0.0, 0.8333, 0.1671], ["Si", 0.0, 0.3333, 0.1671], ["C", 1.0, 0.5, 0.1809], ["C", 0.1667, 0.8333, 0.1809], ["C", 0.0, 0.0, 0.1809], ["C", 0.1667, 0.3333, 0.1809], ["C", 0.3333, 0.6667, 0.1809], ["C", 0.3333, 0.1667, 0.1809], ["C", 0.5, 0.5, 0.1809], ["C", 0.6667, 0.8333, 0.1809], ["C", 0.5, 1.0, 0.1809], ["C", 0.6667, 0.3333, 0.1809], ["C", 0.8333, 0.6667, 0.1809], ["C", 0.8333, 0.1667, 0.1809], ["Si", 1.0, 0.5, 0.2228], ["Si", 0.1667, 0.8333, 0.2228], ["Si", 0.0, 0.0, 0.2228], ["Si", 0.1667, 0.3333, 0.2228], ["Si", 0.3333, 0.6667, 0.2228], ["Si", 0.3333, 0.1667, 0.2228], ["Si", 0.5, 0.5, 0.2228], ["Si", 0.6667, 0.8333, 0.2228], ["Si", 0.5, 1.0, 0.2228], ["Si", 0.6667, 0.3333, 0.2228], ["Si", 0.8333, 0.6667, 0.2228], ["Si", 0.8333, 0.1667, 0.2228], ["C", 0.1667, 0.6667, 0.2367], ["C", 0.3333, 0.0, 0.2367], ["C", 0.1667, 0.1667, 0.2367], ["C", 0.3333, 0.5, 0.2367], ["C", 0.5, 0.8333, 0.2367], ["C", 0.5, 0.3333, 0.2367], ["C", 0.6667, 0.6667, 0.2367], ["C", 0.8333, 0.0, 0.2367], ["C", 0.6667, 0.1667, 0.2367], ["C", 0.8333, 0.5, 0.2367], ["C", 0.0, 0.8333, 0.2367], ["C", 0.0, 0.3333, 0.2367], ["H", 0.1667, 0.6667, 0.2604], ["H", 0.3333, 0.0, 0.2604], ["H", 0.1667, 0.1667, 0.2604], ["H", 0.3333, 0.5, 0.2604], ["H", 0.5, 0.8333, 0.2604], ["H", 0.5, 0.3333, 0.2604], ["H", 0.6667, 0.6667, 0.2604], ["H", 0.8333, 0.0, 0.2604], ["H", 0.6667, 0.1667, 0.2604], ["H", 0.8333, 0.5, 0.2604], ["H", 0.0, 0.8333, 0.2604], ["H", 0.0, 0.3333, 0.2604], ["Al", 0.7291, 0.5339, 0.6653], ["O", 0.6072, 0.1941, 0.7671], ["O", 0.2857, 0.2327, 0.774], ["O", 0.5284, 0.9274, 0.7576], ["Al", 0.5224, 0.0713, 0.6791], ["O", 0.2996, 0.7746, 0.791], ["O", 0.9324, 0.7077, 0.9151], ["O", 0.8297, 0.1393, 0.9641], ["O", 0.4546, 0.3196, 0.9168], ["O", 0.5052, 0.5114, 0.8667], ["P", 0.221, 0.2776, 0.8016], ["Al", 0.3502, 0.3509, 0.656], ["O", 0.9026, 0.8991, 0.8182], ["O", 0.3671, 0.6843, 0.8642], ["Al", 0.8244, 0.9869, 0.95], ["O", 0.3499, 0.5199, 0.9203], ["Al", 0.6788, 0.2955, 0.7329], ["O", 0.1969, 0.37, 0.6439], ["Al", 0.0308, 0.6384, 0.7048], ["O", 0.631, 0.6527, 0.9169], ["O", 0.1639, 0.8312, 0.6417], ["O", 0.3335, 0.4231, 0.8141], ["O", 0.8688, 0.6935, 0.855], ["Al", 0.9231, 0.5738, 0.758], ["O", 0.5239, 0.7867, 0.8047], ["Al", 0.9097, 0.6026, 0.884], ["O", 0.1889, 0.1655, 0.8253], ["O", 0.9893, 0.3594, 0.6861], ["O", 0.898, 0.0149, 0.9149], ["O", 0.6435, 0.3193, 0.9619], ["Al", 0.7057, 0.1034, 0.7656], ["O", 0.672, 0.616, 0.6919], ["Al", 0.76, 0.7654, 0.8406], ["O", 0.6536, 0.8262, 0.7123], ["Al", 0.2051, 0.6495, 0.882], ["Al", 0.9967, 0.3523, 0.7249], ["O", 0.7379, 0.4732, 0.7486], ["O", 0.1802, 0.635, 0.6875], ["O", 0.0859, 0.2589, 0.7869], ["Al", 0.4958, 0.8171, 0.7237], ["O", 0.4731, 0.2565, 0.7337], ["O", 0.8522, 0.688, 0.6424], ["O", 0.3823, 0.1041, 0.6886], ["Al", 0.1747, 0.5086, 0.9409], ["O", 0.2026, 0.1134, 0.7201], ["O", 0.3099, 0.6677, 0.6424], ["Al", 0.5036, 0.4485, 0.8288], ["O", 0.4037, 0.6777, 0.7522], ["O", 0.3848, 0.0827, 0.8033], ["O", 0.8611, 0.5155, 0.6864], ["Al", 0.1344, 0.4877, 0.6629], ["O", 0.2601, 0.8101, 0.9046], ["Al", 0.832, 0.3385, 0.667], ["O", 0.3381, 0.6648, 0.9635], ["O", 0.1188, 0.9775, 0.9159], ["Al", 0.4323, 0.1028, 0.8414], ["O", 0.8347, 0.6721, 0.9638], ["Al", 0.8561, 0.9102, 0.7803], ["Al", 0.5054, 0.6612, 0.8872], ["Al", 0.2543, 0.9126, 0.7897], ["O", 0.103, 0.5168, 0.9069], ["O", 0.0521, 0.6219, 0.8586], ["O", 0.9988, 0.4902, 0.64], ["O", 0.0284, 0.5285, 0.7368], ["Al", 0.4855, 0.2043, 0.9415], ["O", 0.4759, 0.9947, 0.6435], ["Al", 0.5509, 0.3921, 0.884], ["O", 0.8921, 0.5914, 0.7954], ["O", 0.0337, 0.5029, 0.9637], ["O", 0.1167, 0.855, 0.8165], ["O", 0.6558, 0.6196, 0.8169], ["Al", 0.7474, 0.5934, 0.9286], ["O", 0.8202, 0.2438, 0.7398], ["Al", 0.2673, 0.9739, 0.8967], ["O", 0.3339, 0.1969, 0.6401], ["Al", 0.1002, 0.9151, 0.7301], ["O", 0.3753, 0.3386, 0.6933], ["O", 0.2318, 0.9239, 0.7532], ["O", 0.4945, 0.5103, 0.9648], ["P", 0.049, 0.069, 0.902], ["O", 0.6665, 0.8315, 0.6441], ["O", 0.8929, 0.8576, 0.6924], ["Al", 0.9863, 0.6821, 0.828], ["O", 0.2599, 0.0197, 0.8607], ["Al", 0.458, 0.2221, 0.7756], ["O", 0.3345, 0.186, 0.963], ["O", 0.5053, 0.9923, 0.8467], ["Al", 0.7136, 0.7984, 0.678], ["O", 0.513, 0.4988, 0.6419], ["O", 0.6659, 0.8287, 0.9649], ["O", 0.7478, 0.7275, 0.7628], ["Al", 0.0132, 0.8301, 0.945], ["O", 0.1842, 0.3532, 0.9618], ["O", 0.1251, 0.308, 0.7292], ["Al", 0.0906, 0.9889, 0.8378], ["O", 0.5156, 0.2927, 0.8505], ["O", 0.9525, 0.7195, 0.7338], ["Al", 0.0173, 0.8563, 0.6638], ["Al", 0.4245, 0.8955, 0.9283], ["O", 0.6413, 0.8028, 0.8604], ["O", 0.0175, 0.9926, 0.6421], ["Al", 0.699, 0.5587, 0.7834], ["Al", 0.507, 0.8335, 0.8432], ["O", 0.0029, 0.9847, 0.7544], ["O", 0.5094, 0.8008, 0.9169], ["O", 0.7327, 0.4703, 0.898], ["O", 0.1611, 0.2234, 0.9092], ["O", 0.7884, 0.0239, 0.7816], ["Al", 0.2859, 0.7984, 0.667], ["O", 0.9708, 0.9623, 0.9651], ["O", 0.4386, 0.0665, 0.9146], ["O", 0.1215, 0.8353, 0.6938], ["O", 0.0166, 0.0232, 0.87], ["O", 0.6709, 0.2278, 0.6938], ["Al", 0.3152, 0.3454, 0.9346], ["Al", 0.7839, 0.7266, 0.7235], ["P", 0.4365, 0.7843, 0.778], ["O", 0.4381, 0.8884, 0.6946], ["O", 0.1557, 0.8368, 0.9645], ["O", 0.8133, 0.1918, 0.6433], ["O", 0.4845, 0.9902, 0.963], ["Al", 0.1195, 0.1789, 0.7512], ["Al", 0.5037, 0.6655, 0.9432], ["O", 0.5496, 0.3892, 0.7938], ["P", 0.3586, 0.2035, 0.7085], ["O", 0.6908, 0.3722, 0.6433]]}, "structure_after_r2scan": {"lattice_angstrom": [[9.228, 5.328, 0.0], [-9.228, 5.328, 0.0], [0.0, 0.0, 45.208]], "sites_fractional": [["Si", 0.0004, 0.5001, 0.6044], ["Si", 0.1674, 0.8338, 0.6051], ["Si", 0.0043, 0.0021, 0.6072], ["Si", 0.1692, 0.3376, 0.6057], ["Si", 0.3326, 0.6685, 0.6062], ["Si", 0.3337, 0.1704, 0.6052], ["Si", 0.5058, 0.5032, 0.6055], ["Si", 0.6687, 0.8355, 0.6083], ["Si", 0.4974, 0.0015, 0.6072], ["Si", 0.6694, 0.3393, 0.6063], ["Si", 0.8394, 0.6729, 0.6052], ["Si", 0.8298, 0.1697, 0.6084], ["C", 0.1671, 0.6675, 0.5915], ["C", 0.3331, 0.0018, 0.5924], ["C", 0.1664, 0.1699, 0.5922], ["C", 0.3369, 0.5034, 0.5926], ["C", 0.5014, 0.8354, 0.5938], ["C", 0.5032, 0.3361, 0.5917], ["C", 0.6702, 0.6703, 0.5928], ["C", 0.8349, 0.003, 0.5946], ["C", 0.6642, 0.1685, 0.5933], ["C", 0.8353, 0.5035, 0.5919], ["C", 0.003, 0.8362, 0.5916], ["C", 0.0003, 0.3324, 0.5925], ["Si", 0.1668, 0.6671, 0.5502], ["Si", 0.3335, 0.0007, 0.5506], ["Si", 0.1659, 0.1675, 0.5506], ["Si", 0.334, 0.5009, 0.5506], ["Si", 0.5005, 0.8341, 0.5513], ["Si", 0.5011, 0.3339, 0.5504], ["Si", 0.6674, 0.6678, 0.5508], ["Si", 0.8335, 0.0012, 0.5518], ["Si", 0.6657, 0.1671, 0.5511], ["Si", 0.8334, 0.5009, 0.5503], ["Si", 0.0004, 0.8339, 0.5503], ["Si", 0.0001, 0.3323, 0.5507], ["C", 0.1667, 0.5, 0.5367], ["C", 0.3333, 0.8333, 0.5367], ["C", 0.1667, 1.0, 0.5367], ["C", 0.3333, 0.3333, 0.5367], ["C", 0.5, 0.6667, 0.5367], ["C", 0.5, 0.1667, 0.5367], ["C", 0.6667, 0.5, 0.5367], ["C", 0.8333, 0.8333, 0.5367], ["C", 0.6667, 1.0, 0.5367], ["C", 0.8333, 0.3333, 0.5367], ["C", 0.0, 0.6667, 0.5367], ["C", 0.0, 0.1667, 0.5367], ["Si", 0.1667, 0.5, 0.4948], ["Si", 0.3333, 0.8333, 0.4948], ["Si", 0.1667, 1.0, 0.4948], ["Si", 0.3333, 0.3333, 0.4948], ["Si", 0.5, 0.6667, 0.4948], ["Si", 0.5, 0.1667, 0.4948], ["Si", 0.6667, 0.5, 0.4948], ["Si", 0.8333, 0.8333, 0.4948], ["Si", 0.6667, 1.0, 0.4948], ["Si", 0.8333, 0.3333, 0.4948], ["Si", 0.0, 0.6667, 0.4948], ["Si", 0.0, 0.1667, 0.4948], ["C", 0.1667, 0.6667, 0.4808], ["C", 0.3333, 0.0, 0.4808], ["C", 0.1667, 0.1667, 0.4808], ["C", 0.3333, 0.5, 0.4808], ["C", 0.5, 0.8333, 0.4808], ["C", 0.5, 0.3333, 0.4808], ["C", 0.6667, 0.6667, 0.4808], ["C", 0.8333, 0.0, 0.4808], ["C", 0.6667, 0.1667, 0.4808], ["C", 0.8333, 0.5, 0.4808], ["C", 0.0, 0.8333, 0.4808], ["C", 0.0, 0.3333, 0.4808], ["Si", 0.1667, 0.6667, 0.4391], ["Si", 0.3333, 0.0, 0.4391], ["Si", 0.1667, 0.1667, 0.4391], ["Si", 0.3333, 0.5, 0.4391], ["Si", 0.5, 0.8333, 0.4391], ["Si", 0.5, 0.3333, 0.4391], ["Si", 0.6667, 0.6667, 0.4391], ["Si", 0.8333, 0.0, 0.4391], ["Si", 0.6667, 0.1667, 0.4391], ["Si", 0.8333, 0.5, 0.4391], ["Si", 0.0, 0.8333, 0.4391], ["Si", 0.0, 0.3333, 0.4391], ["C", 1.0, 0.5, 0.4253], ["C", 0.1667, 0.8333, 0.4253], ["C", 0.0, 0.0, 0.4253], ["C", 0.1667, 0.3333, 0.4253], ["C", 0.3333, 0.6667, 0.4253], ["C", 0.3333, 0.1667, 0.4253], ["C", 0.5, 0.5, 0.4253], ["C", 0.6667, 0.8333, 0.4253], ["C", 0.5, 1.0, 0.4253], ["C", 0.6667, 0.3333, 0.4253], ["C", 0.8333, 0.6667, 0.4253], ["C", 0.8333, 0.1667, 0.4253], ["Si", 1.0, 0.5, 0.3834], ["Si", 0.1667, 0.8333, 0.3834], ["Si", 0.0, 0.0, 0.3834], ["Si", 0.1667, 0.3333, 0.3834], ["Si", 0.3333, 0.6667, 0.3834], ["Si", 0.3333, 0.1667, 0.3834], ["Si", 0.5, 0.5, 0.3834], ["Si", 0.6667, 0.8333, 0.3834], ["Si", 0.5, 1.0, 0.3834], ["Si", 0.6667, 0.3333, 0.3834], ["Si", 0.8333, 0.6667, 0.3834], ["Si", 0.8333, 0.1667, 0.3834], ["C", 0.1667, 0.6667, 0.3695], ["C", 0.3333, 0.0, 0.3695], ["C", 0.1667, 0.1667, 0.3695], ["C", 0.3333, 0.5, 0.3695], ["C", 0.5, 0.8333, 0.3695], ["C", 0.5, 0.3333, 0.3695], ["C", 0.6667, 0.6667, 0.3695], ["C", 0.8333, 0.0, 0.3695], ["C", 0.6667, 0.1667, 0.3695], ["C", 0.8333, 0.5, 0.3695], ["C", 0.0, 0.8333, 0.3695], ["C", 0.0, 0.3333, 0.3695], ["H", 0.1667, 0.6667, 0.3458], ["H", 0.3333, 0.0, 0.3458], ["H", 0.1667, 0.1667, 0.3458], ["H", 0.3333, 0.5, 0.3458], ["H", 0.5, 0.8333, 0.3458], ["H", 0.5, 0.3333, 0.3458], ["H", 0.6667, 0.6667, 0.3458], ["H", 0.8333, 0.0, 0.3458], ["H", 0.6667, 0.1667, 0.3458], ["H", 0.8333, 0.5, 0.3458], ["H", 0.0, 0.8333, 0.3458], ["H", 0.0, 0.3333, 0.3458], ["Si", 0.0043, 0.4974, 0.9985], ["Si", 0.1654, 0.8305, 0.0003], ["Si", 0.9954, 0.9905, 0.0017], ["Si", 0.1659, 0.3324, 0.9991], ["Si", 0.3313, 0.6637, 0.0005], ["Si", 0.331, 0.1658, 0.9997], ["Si", 0.497, 0.497, 0.0009], ["Si", 0.664, 0.8284, 0.0019], ["Si", 0.4967, 0.9948, 0.999], ["Si", 0.6623, 0.3277, 0.9982], ["Si", 0.8299, 0.661, 0.0008], ["Si", 0.8319, 0.1621, 0.9995], ["C", 0.1668, 0.6656, 0.014], ["C", 0.3322, 0.9989, 0.0133], ["C", 0.1628, 0.1627, 0.0126], ["C", 0.3306, 0.4969, 0.0144], ["C", 0.4981, 0.8302, 0.0139], ["C", 0.4983, 0.3309, 0.0138], ["C", 0.6648, 0.6626, 0.0145], ["C", 0.8314, 0.9955, 0.0146], ["C", 0.6646, 0.1627, 0.0126], ["C", 0.8323, 0.4943, 0.012], ["C", 0.9975, 0.8271, 0.0148], ["C", 0.9986, 0.3289, 0.0132], ["Si", 0.1668, 0.6666, 0.0555], ["Si", 0.3335, 0.0003, 0.0552], ["Si", 0.166, 0.1666, 0.0552], ["Si", 0.3323, 0.4995, 0.0557], ["Si", 0.4993, 0.833, 0.0557], ["Si", 0.4999, 0.333, 0.0554], ["Si", 0.6664, 0.6659, 0.056], ["Si", 0.833, 0.9995, 0.056], ["Si", 0.6661, 0.1663, 0.0549], ["Si", 0.8331, 0.4986, 0.0548], ["Si", 0.9995, 0.832, 0.056], ["Si", 1.0, 0.3328, 0.0551], ["C", 0.1667, 0.5, 0.0695], ["C", 0.3333, 0.8333, 0.0695], ["C", 0.1667, 1.0, 0.0695], ["C", 0.3333, 0.3333, 0.0695], ["C", 0.5, 0.6667, 0.0695], ["C", 0.5, 0.1667, 0.0695], ["C", 0.6667, 0.5, 0.0695], ["C", 0.8333, 0.8333, 0.0695], ["C", 0.6667, 1.0, 0.0695], ["C", 0.8333, 0.3333, 0.0695], ["C", 0.0, 0.6667, 0.0695], ["C", 0.0, 0.1667, 0.0695], ["Si", 0.1667, 0.5, 0.1114], ["Si", 0.3333, 0.8333, 0.1114], ["Si", 0.1667, 1.0, 0.1114], ["Si", 0.3333, 0.3333, 0.1114], ["Si", 0.5, 0.6667, 0.1114], ["Si", 0.5, 0.1667, 0.1114], ["Si", 0.6667, 0.5, 0.1114], ["Si", 0.8333, 0.8333, 0.1114], ["Si", 0.6667, 1.0, 0.1114], ["Si", 0.8333, 0.3333, 0.1114], ["Si", 0.0, 0.6667, 0.1114], ["Si", 0.0, 0.1667, 0.1114], ["C", 0.1667, 0.6667, 0.1253], ["C", 0.3333, 0.0, 0.1253], ["C", 0.1667, 0.1667, 0.1253], ["C", 0.3333, 0.5, 0.1253], ["C", 0.5, 0.8333, 0.1253], ["C", 0.5, 0.3333, 0.1253], ["C", 0.6667, 0.6667, 0.1253], ["C", 0.8333, 0.0, 0.1253], ["C", 0.6667, 0.1667, 0.1253], ["C", 0.8333, 0.5, 0.1253], ["C", 0.0, 0.8333, 0.1253], ["C", 0.0, 0.3333, 0.1253], ["Si", 0.1667, 0.6667, 0.1671], ["Si", 0.3333, 0.0, 0.1671], ["Si", 0.1667, 0.1667, 0.1671], ["Si", 0.3333, 0.5, 0.1671], ["Si", 0.5, 0.8333, 0.1671], ["Si", 0.5, 0.3333, 0.1671], ["Si", 0.6667, 0.6667, 0.1671], ["Si", 0.8333, 0.0, 0.1671], ["Si", 0.6667, 0.1667, 0.1671], ["Si", 0.8333, 0.5, 0.1671], ["Si", 0.0, 0.8333, 0.1671], ["Si", 0.0, 0.3333, 0.1671], ["C", 1.0, 0.5, 0.1809], ["C", 0.1667, 0.8333, 0.1809], ["C", 0.0, 0.0, 0.1809], ["C", 0.1667, 0.3333, 0.1809], ["C", 0.3333, 0.6667, 0.1809], ["C", 0.3333, 0.1667, 0.1809], ["C", 0.5, 0.5, 0.1809], ["C", 0.6667, 0.8333, 0.1809], ["C", 0.5, 1.0, 0.1809], ["C", 0.6667, 0.3333, 0.1809], ["C", 0.8333, 0.6667, 0.1809], ["C", 0.8333, 0.1667, 0.1809], ["Si", 1.0, 0.5, 0.2228], ["Si", 0.1667, 0.8333, 0.2228], ["Si", 0.0, 0.0, 0.2228], ["Si", 0.1667, 0.3333, 0.2228], ["Si", 0.3333, 0.6667, 0.2228], ["Si", 0.3333, 0.1667, 0.2228], ["Si", 0.5, 0.5, 0.2228], ["Si", 0.6667, 0.8333, 0.2228], ["Si", 0.5, 1.0, 0.2228], ["Si", 0.6667, 0.3333, 0.2228], ["Si", 0.8333, 0.6667, 0.2228], ["Si", 0.8333, 0.1667, 0.2228], ["C", 0.1667, 0.6667, 0.2367], ["C", 0.3333, 0.0, 0.2367], ["C", 0.1667, 0.1667, 0.2367], ["C", 0.3333, 0.5, 0.2367], ["C", 0.5, 0.8333, 0.2367], ["C", 0.5, 0.3333, 0.2367], ["C", 0.6667, 0.6667, 0.2367], ["C", 0.8333, 0.0, 0.2367], ["C", 0.6667, 0.1667, 0.2367], ["C", 0.8333, 0.5, 0.2367], ["C", 0.0, 0.8333, 0.2367], ["C", 0.0, 0.3333, 0.2367], ["H", 0.1667, 0.6667, 0.2604], ["H", 0.3333, 0.0, 0.2604], ["H", 0.1667, 0.1667, 0.2604], ["H", 0.3333, 0.5, 0.2604], ["H", 0.5, 0.8333, 0.2604], ["H", 0.5, 0.3333, 0.2604], ["H", 0.6667, 0.6667, 0.2604], ["H", 0.8333, 0.0, 0.2604], ["H", 0.6667, 0.1667, 0.2604], ["H", 0.8333, 0.5, 0.2604], ["H", 0.0, 0.8333, 0.2604], ["H", 0.0, 0.3333, 0.2604], ["Al", 0.7283, 0.5284, 0.6652], ["O", 0.6056, 0.1852, 0.7672], ["O", 0.2845, 0.224, 0.7741], ["O", 0.5279, 0.9193, 0.7578], ["Al", 0.5222, 0.0639, 0.6792], ["O", 0.2989, 0.7664, 0.7911], ["O", 0.9324, 0.7037, 0.9153], ["O", 0.8318, 0.1383, 0.964], ["O", 0.4539, 0.3148, 0.9169], ["O", 0.5047, 0.5048, 0.8668], ["P", 0.2207, 0.2696, 0.8018], ["Al", 0.3484, 0.3444, 0.6562], ["O", 0.9021, 0.8913, 0.8182], ["O", 0.3667, 0.6771, 0.8643], ["Al", 0.8241, 0.9848, 0.95], ["O", 0.3499, 0.5152, 0.9204], ["Al", 0.6776, 0.288, 0.7331], ["O", 0.1947, 0.3636, 0.644], ["Al", 0.0289, 0.6316, 0.7047], ["O", 0.6314, 0.648, 0.917], ["O", 0.1626, 0.825, 0.6419], ["O", 0.3328, 0.415, 0.8143], ["O", 0.8694, 0.6877, 0.8553], ["Al", 0.9214, 0.5667, 0.7582], ["O", 0.5227, 0.7783, 0.8048], ["Al", 0.9103, 0.5974, 0.8844], ["O", 0.1883, 0.1575, 0.8254], ["O", 0.9882, 0.3538, 0.6863], ["O", 0.8985, 0.0111, 0.9149], ["O", 0.6425, 0.3178, 0.962], ["Al", 0.705, 0.0958, 0.7655], ["O", 0.6717, 0.61, 0.692], ["Al", 0.76, 0.7582, 0.8408], ["O", 0.6523, 0.8179, 0.7123], ["Al", 0.2056, 0.6437, 0.8823], ["Al", 0.9962, 0.3456, 0.725], ["O", 0.7364, 0.4652, 0.7489], ["O", 0.179, 0.6289, 0.6878], ["O", 0.0858, 0.2518, 0.7871], ["Al", 0.4948, 0.8092, 0.7237], ["O", 0.4712, 0.2479, 0.7339], ["O", 0.8516, 0.6829, 0.6425], ["O", 0.3817, 0.0961, 0.6888], ["Al", 0.175, 0.5047, 0.9414], ["O", 0.2013, 0.1052, 0.7202], ["O", 0.3084, 0.6614, 0.6425], ["Al", 0.503, 0.4407, 0.829], ["O", 0.4034, 0.6699, 0.7523], ["O", 0.3837, 0.0741, 0.8035], ["O", 0.8592, 0.5086, 0.6865], ["Al", 0.1331, 0.4821, 0.6629], ["O", 0.2619, 0.8056, 0.9046], ["Al", 0.8309, 0.3325, 0.6669], ["O", 0.3388, 0.6608, 0.9636], ["O", 0.1187, 0.9724, 0.916], ["Al", 0.4322, 0.0952, 0.8416], ["O", 0.8344, 0.6693, 0.964], ["Al", 0.8543, 0.9022, 0.7805], ["Al", 0.5055, 0.6553, 0.8873], ["Al", 0.2531, 0.904, 0.7899], ["O", 0.1032, 0.5128, 0.9073], ["O", 0.0521, 0.6159, 0.859], ["O", 0.9974, 0.4848, 0.6403], ["O", 0.0264, 0.5214, 0.7368], ["Al", 0.4854, 0.2002, 0.9418], ["O", 0.475, 0.989, 0.6435], ["Al", 0.5507, 0.386, 0.8842], ["O", 0.8909, 0.5844, 0.7956], ["O", 0.0341, 0.5003, 0.9638], ["O", 0.1162, 0.8474, 0.8169], ["O", 0.6555, 0.6117, 0.8173], ["Al", 0.7478, 0.5891, 0.9289], ["O", 0.8198, 0.2371, 0.74], ["Al", 0.2677, 0.9689, 0.8969], ["O", 0.3329, 0.1915, 0.6403], ["Al", 0.0981, 0.9071, 0.7302], ["O", 0.3737, 0.3304, 0.6936], ["O", 0.2293, 0.9153, 0.7534], ["O", 0.4943, 0.5068, 0.9648], ["P", 0.0494, 0.0642, 0.9021], ["O", 0.6662, 0.8268, 0.6442], ["O", 0.8923, 0.8511, 0.6927], ["Al", 0.9856, 0.6742, 0.8283], ["O", 0.2594, 0.0123, 0.8608], ["Al", 0.457, 0.2136, 0.7758], ["O", 0.3346, 0.1823, 0.9631], ["O", 0.505, 0.9846, 0.8467], ["Al", 0.7134, 0.7926, 0.678], ["O", 0.5103, 0.4931, 0.6422], ["O", 0.6655, 0.8265, 0.9647], ["O", 0.7462, 0.7195, 0.763], ["Al", 0.0122, 0.8262, 0.9452], ["O", 0.1844, 0.3495, 0.9621], ["O", 0.1244, 0.3011, 0.7295], ["Al", 0.0899, 0.9816, 0.838], ["O", 0.5145, 0.2848, 0.8508], ["O", 0.9503, 0.7119, 0.7338], ["Al", 0.0167, 0.8515, 0.6638], ["Al", 0.4261, 0.892, 0.9284], ["O", 0.6417, 0.7962, 0.8605], ["O", 0.0188, 0.9891, 0.6424], ["Al", 0.6971, 0.5504, 0.7837], ["Al", 0.5068, 0.826, 0.8434], ["O", 0.0012, 0.9771, 0.7545], ["O", 0.5096, 0.7961, 0.9167], ["O", 0.7329, 0.466, 0.8982], ["O", 0.1617, 0.2187, 0.9092], ["O", 0.7872, 0.0163, 0.7816], ["Al", 0.2849, 0.7917, 0.6669], ["O", 0.9695, 0.9586, 0.965], ["O", 0.439, 0.0625, 0.9147], ["O", 0.1193, 0.8285, 0.6939], ["O", 0.0171, 0.0179, 0.8701], ["O", 0.6701, 0.221, 0.6941], ["Al", 0.3152, 0.3413, 0.935], ["Al", 0.7821, 0.7198, 0.7237], ["P", 0.4358, 0.7763, 0.7781], ["O", 0.4366, 0.8808, 0.6947], ["O", 0.1554, 0.8343, 0.9645], ["O", 0.8125, 0.1865, 0.6435], ["O", 0.485, 0.9875, 0.9629], ["Al", 0.1185, 0.1714, 0.7513], ["Al", 0.504, 0.6616, 0.9433], ["O", 0.5486, 0.3806, 0.7941], ["P", 0.3572, 0.1951, 0.7087], ["O", 0.6902, 0.3669, 0.6433]]}, "definitions": "The barrier for holes is the channel's valence edge less the insulator's, and that for electrons is the insulator's conduction edge less the channel's. By our own rule, the glass's valence edge passes over one filled level for every 20 anions, which in oxides usually puts it 0.2 to 0.7 eV under the highest, and with nitrogen can put it further. Its conduction edge passes over up to as many empty levels that are spread over fewer than ten atoms.", "run_times": ["r²SCAN and HSE06 on the channel's crystal (8 atoms): 8 s on 16 vCPUs (Intel Xeon).", "melt, quench and vibrations of the glass with PET-MAD, 6 runs (125 atoms): 2,635 to 2,903 s each on 4 vCPUs (AMD EPYC).", "r²SCAN relaxation of the glass in the DFT code, 6 runs (125 atoms): 137 to 441 s each on 16 vCPUs (AMD EPYC, Intel Xeon).", "levels of the glass in the DFT code, once with HSE06 and twice with dielectric-dependent PBE0, 6 runs (125 atoms): 183 to 365 s each on 16 vCPUs (AMD EPYC, Intel Xeon).", "melt and quench of the insulator on the channel with PET-MAD, 10 runs (294 atoms): 585 to 1,849 s each on 16 vCPUs (AMD EPYC, Intel Xeon).", "r²SCAN relaxation of the stack in the DFT code, 10 runs (390 atoms): 152 to 648 s each on 16 vCPUs (Intel Xeon)."]}